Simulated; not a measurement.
{"formula": "Nb2Fe3Co", "space_group": "P6_3/mmc", "property": "relaxed structure and formation energy", "method": {"name": "r²SCAN", "program": "dft", "known_error": "On magnetic metals in our tests, it missed measured formation enthalpies by 0.08 eV per atom and volumes by 2% on average. Its competing phases and elements may have used any of our builds. Put on one zero, their energies agreed within 0.13 meV per atom in nine of ten, but about one magnetic run in fifty ended in another state."}, "notes": ["A learned potential took the relaxation's first steps, and DFT finished it. No distortion of lower symmetry was looked for, except any that an order of spins or orbitals brings, so the crystal may be unstable against one.", "The hull is built from a list of measured and predicted phases of these elements, in the same method. Most of those were relaxed by a learned potential and then loosely by DFT, which in a few left the potential's cell as it was.", "In our tests the cohesive energies of 22 transition metals missed by 0.4 eV per atom on average, and a compound carries its elements' errors in proportion.", "The states at the Fermi level are averaged over about 0.1 eV.", "The formation energy is relative to bcc Nb, ferromagnetic bcc Fe and ferromagnetic fcc Co (lower in r²SCAN than its usual form).", "Our list of phases has no other structure of this formula, so none was compared.", "r²SCAN puts the magnetic metals Cr, Fe and Co too low in energy beside many of their compounds, so one that has been made can seem unstable, most of all where that element is among its competing phases. In our tests, the formation energies of CoSb, Co₂P, Zr₂Co, HfCo₂, FeGe, FeSi and Cr₃Si lay about 0.1 to 0.2 eV per atom above measured ones, but those of Pt's alloys with Cr or Fe (CrPt₃, FePt, FePt₃ and Fe₃Pt) lay about as far below.", "r²SCAN can give a metal moments that are too large, or that the real one lacks, and can choose the wrong order."], "structure": {"cell": {"a": 4.884, "c": 7.894}, "sites": [["Nb", "4f", "1/3", "2/3", 0.0558], ["Fe", "6h", 0.8315, 0.663, 0.25], ["Co", "2a", 0, 0, 0]], "relaxed_in": "r²SCAN", "before_relaxation": {"source": "a calculated one from the Alexandria database", "space_group": "P6_3/mmc", "cell": {"a": 4.758, "c": 7.95}, "sites": [["Nb", "4f", "1/3", "2/3", 0.0661], ["Fe", "6h", 0.8315, 0.663, 0.25], ["Co", "2a", 0, 0, 0]]}}, "values": {"formation_energy_eV_per_atom": -0.044, "energy_above_hull_meV_per_atom": 52, "cohesive_energy_eV_per_atom": 5.31, "band_gap_eV": 0.0, "states_at_fermi_level_per_eV_per_atom": 1.12, "unenhanced_sommerfeld_coefficient_mJ_per_K2_per_mol_of_atoms": 2.64, "density_g_per_cm3": 8.4, "volume_Å3_per_atom": 13.59, "magnetic_order": "ferromagnetic", "kind_of_order_is_decided_in_this_method": true, "net_moment_μB_per_formula_unit": 8.88, "dimensions_of_bonding": 3, "is_polar": false, "nearest_neighbours_Å": {"Fe–Fe": 2.42, "Fe–Co": 2.43, "Nb–Fe": 2.79}, "neighbours": {"Nb": "9 Fe (3 at 2.79 and 6 at 2.88 Å), 3 Co at 2.85 Å and 4 Nb (3 at 2.95 and 1 at 3.07 Å)", "Fe": "4 Fe (2 at 2.42 and 2 at 2.47 Å), 2 Co at 2.43 Å and 6 Nb (2 at 2.79 and 4 at 2.88 Å) [icosahedron]", "Co": "6 Fe at 2.43 Å and 6 Nb at 2.85 Å [icosahedron]"}, "shortest_distances_of_other_pairs_Å": {"Co–Co": 3.95}, "lowest_mixture_of_other_formulas": [{"formula": "Nb6Fe7", "space_group": "R-3m", "share_of_atoms": 0.531, "formation_energy_eV_per_atom": -0.033, "structure_is_from": "the Materials Project"}, {"formula": "Fe9Co7", "space_group": "Pm-3m", "share_of_atoms": 0.381, "formation_energy_eV_per_atom": -0.205, "structure_is_from": "the Materials Project"}, {"formula": "Nb", "share_of_atoms": 0.088}], "energy_above_that_mixture_meV_per_atom": 52}, "notes_on_the_results": {"notes": ["The relaxed crystal is itself among the listed phases, one from Alexandria."]}, "run_times": {"relaxation_and_ground_state": ["The learned potential PET-OMat, first guess at the structure, which DFT may not use (12 atoms): 17 s on 4 vCPUs (AMD EPYC).", "r²SCAN single point, 6 runs (spin-polarised): from 11 s (12 atoms, 75 k-points) to 1.9 min (24 atoms, 350 k-points) on 4 vCPUs, summing to 5.6 min.", "r²SCAN single point (24 atoms, 160 k-points, spin-polarised, light settings): 18 s on 16 vCPUs (AMD EPYC).", "r²SCAN relaxation, 2 runs (spin-polarised): 17 s (12 atoms, 320 k-points, 8 steps) and 46 s (24 atoms, 128 k-points, 6 steps) on 16 vCPUs.", "r²SCAN single point, 6 runs: from 11 s (12 atoms, 245 k-points, light settings) to 53 s (24 atoms, 45 k-points, spin-polarised) on 4 vCPUs (Intel Xeon), summing to 3.0 min.", "r²SCAN single point (12 atoms, 245 k-points, spin-polarised, light settings): 25 s on 16 vCPUs (Intel Xeon).", "r²SCAN single point, with its SCF unconverged (24 atoms, 160 k-points, spin-polarised, light settings): 6.2 min on 4 vCPUs (Intel Xeon 6975P-C).", "r²SCAN single point (24 atoms, 160 k-points, spin-polarised, light settings): 2.7 min on 16 vCPUs (AMD EPYC).", "r²SCAN relaxation, 3 runs (12 atoms, spin-polarised): from 45 s (600 k-points, 4 steps) to 83 s (320 k-points, 10 steps) on 16 vCPUs (Intel Xeon), summing to 3.0 min.", "r²SCAN relaxation (24 atoms, 128 k-points, spin-polarised, 7 steps): 3.1 min on 4 vCPUs (Intel Xeon 6975P-C).", "r²SCAN single point with band energies (12 atoms, 700 k-points, bands at 138 k-points, spin-polarised): 16 s on 16 vCPUs (AMD EPYC).", "Together these used 3.3 vCPU-hours."]}}